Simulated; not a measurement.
{"formula": "Ca2ZnAl", "space_group": "Amm2", "property": "relaxed structure and formation energy", "method": {"name": "r²SCAN", "program": "dft", "known_error": "On alloys and other crystals with few anions or none in our tests, it missed measured formation enthalpies by 0.05 eV per atom and volumes by 1.5% on average. Its competing phases and elements may have used any of our builds. Put on one zero, their energies agreed within 0.13 meV per atom in nine of ten, but about one magnetic run in fifty ended in another state."}, "notes": ["A learned potential took the relaxation's first steps, and DFT finished it. No distortion of lower symmetry was looked for, except any that an order of spins or orbitals brings, so the crystal may be unstable against one.", "The hull is built from a list of measured and predicted phases of these elements, in the same method. Most of those were relaxed by a learned potential and then loosely by DFT, which in a few left the potential's cell as it was.", "The states at the Fermi level are averaged over about 0.1 eV.", "A label such as Ca1 counts that element's sites, in the structure's order.", "The formation energy is relative to fcc Ca, hcp Zn and fcc Al.", "Our list of phases has no other structure of this formula, so none was compared."], "values": {"formation_energy_eV_per_atom": -0.242, "energy_above_hull_meV_per_atom": 43, "cohesive_energy_eV_per_atom": 2.55, "band_gap_eV": 0.0, "states_at_fermi_level_per_eV_per_atom": 0.58, "unenhanced_sommerfeld_coefficient_mJ_per_K2_per_mol_of_atoms": 1.36, "density_g_per_cm3": 2.68, "volume_Å3_per_atom": 26.69, "magnetic_order": "none", "dimensions_of_bonding": 3, "is_polar": true, "nearest_neighbours_Å": {"Zn–Al": 2.68, "Ca–Zn": 3.13, "Ca–Al": 3.16}, "neighbours": {"Ca1": "3 Zn (2 at 3.13 and 1 at 3.44 Å), 4 Al at 3.20 Å and 6 Ca (4 at 3.85 and 2 at 3.98 Å)", "Ca2": "3 Al (2 at 3.16 and 1 at 3.40 Å), 4 Zn at 3.22 Å and 6 Ca (4 at 3.85 and 2 at 3.98 Å)", "Zn": "2 Al at 2.68 Å (117° apart) and 7 Ca (2 at 3.13, 4 at 3.22 and 1 at 3.44 Å)", "Al": "2 Zn at 2.68 Å (117° apart) and 7 Ca (2 at 3.16, 4 at 3.20 and 1 at 3.40 Å)"}, "shortest_distances_of_other_pairs_Å": {"Zn–Zn": 3.98, "Al–Al": 3.98}, "lowest_mixture_of_other_formulas": [{"formula": "Ca2Zn2Al", "space_group": "Immm", "share_of_atoms": 0.625, "formation_energy_eV_per_atom": -0.328, "structure_is_by_analogy": true}, {"formula": "Ca8Al3", "space_group": "P-1", "share_of_atoms": 0.295, "formation_energy_eV_per_atom": -0.185, "structure_is_from": "the Materials Project"}, {"formula": "Ca4Al5", "space_group": "P6_3/mmc", "share_of_atoms": 0.08, "formation_energy_eV_per_atom": -0.315, "structure_is_by_analogy": true}], "energy_above_that_mixture_meV_per_atom": 43}, "structure": {"cell": {"a": 4.575, "b": 3.984, "c": 11.713}, "sites": [["Ca", "2a", 0, 0, 0], ["Ca", "2b", 0.5, 0, 0.2976], ["Zn", "2a", 0, 0, 0.7063], ["Al", "2b", 0.5, 0, 0.5877]], "relaxed_in": "r²SCAN", "before_relaxation": {"source": "a calculated one from the Alexandria database", "space_group": "Amm2", "cell": {"a": 4.623, "b": 3.963, "c": 11.699}, "sites": [["Ca", "2a", 0, 0, 0], ["Ca", "2b", 0.5, 0, 0.2997], ["Zn", "2a", 0, 0, 0.709], ["Al", "2b", 0.5, 0, 0.5873]]}}, "notes_on_the_results": {"notes": ["The relaxed crystal is itself among the listed phases, one from Alexandria.", "No lower state came from starting with parallel or opposed spins."]}, "run_times": {"relaxation_and_ground_state": ["The learned potential PET-MAD, first guess at the structure, which DFT may not use (4 atoms): 17 s on 4 vCPUs (AMD EPYC).", "r²SCAN single point, 9 runs: from 6 s (4 atoms, 320 k-points, light settings) to 21 s (8 atoms, 160 k-points, spin-polarised, light settings) on 4 vCPUs (AMD EPYC), summing to 1.8 min.", "r²SCAN single point, 2 runs (8 atoms, 192 k-points, spin-polarised, light settings): 9 to 11 s each on 16 vCPUs (AMD EPYC).", "r²SCAN relaxation (4 atoms, 420 k-points, 7 steps): 21 s on 4 vCPUs (AMD EPYC).", "r²SCAN relaxation (4 atoms, 1,920 k-points, 6 steps): 19 s on 16 vCPUs (AMD EPYC).", "r²SCAN single point with band energies (4 atoms, 400 k-points, bands at 318 k-points): 17 s on 4 vCPUs (AMD EPYC).", "Together these used 21 vCPU-minutes."]}}